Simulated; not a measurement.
{"material": "amorphous SiO₂/largely crystalline HfO₂ with an oxide layer of 75% Gd and 25% Dy", "family": "dipole layers between amorphous silica and largely crystalline hafnia", "design": {"dopant": "Dy", "codopant": "Gd", "share": 75}, "added_cations_1e14_per_cm2": {"Dy": 1.81, "Gd": 5.44}, "method": "Learned potentials made this structure. NEP89 quenched the two films, and PET-MAD relaxed them, and then, with every mass set to 25 u, melted the middle of the stack at 5000 K, held it at 3200 K for 4.5 ps, cooled it to 1400 K in 9 ps and then to 100 K, and relaxed it. r²SCAN in VASP at 420 eV (PAW, Γ point, dipole correction) then relaxed it for up to 12 steps, towards 0.12 eV/Å. Atoms tagged 0 stayed where the potentials put them, and those tagged 2 moved as one body. A threshold shift is the vacuum step of a blank, which is the same stack with a layer of HfO₂, less this stack's. The learned potential is poor for open 4f shells, so it melted Y in place of Dy, and only the DFT relaxation tells the two apart. There Dy is trivalent, with its 4f electrons held in the core, so their levels are left out of the gap. The learned potential is poor for open 4f shells, so it melted Y in place of Gd, and only the DFT relaxation tells the two apart. There Gd is trivalent, with its 4f electrons held in the core, so their levels are left out of the gap. Our DFT code has no PAW file of Eu, Gd or Yb with 4f in the core, so VASP calculated these cells. The undoped ones are our DFT code's.", "check_against_measurements": "This method missed its check: for six elements, differences between mean shifts were 0.32 V off, where 0.25 was allowed and predicting no change gives 0.44. That supports a large change's direction, and not its size. The other quantities are unchecked. Measured with Dy alone, in other stacks: about −0.25 V from a 1 nm cap, of which an unknown share reached the interface (Van Elshocht et al., Journal of Vacuum Science and Technology B 27, 209, 2009). Measured with Gd alone, in other stacks: about −0.35 V from a cap of unknown dose, though +0.11 V without the gate's silicon overlayer (Caraveo-Frescas et al., Applied Physics Letters, 2012).", "limits": "There is no silicon channel, gate metal or fixed charge, and the layer was put at the interface by hand. The potentials have no explicit long-range electrostatics. PET-MAD's energies favour large dipoles more than r²SCAN's do, so it probably exaggerates differences between layers. The slab's free faces can set its gap. The melt's height is fixed by an assumed volume for each oxide, which the added thickness mostly repeats.", "note": "This is one small glass. Its step scatters from glass to glass by 0.6 to 1.2 V, depending on the layer, so only the mean of many is a prediction. A state's shares are of its weight inside VASP's PAW spheres, and another division would give other shares.", "caution": "Some of these results are doubtful; see the notes after them.", "zero_of_the_shifts": "The blank only adds HfO₂ to HfO₂, which should shift nothing, yet its vacuum step lies 0.26 ± 0.05 V from that of the stack with no layer, for an unknown cause. So the zero of these shifts is unsure by about that much, and those from the blank were mostly more negative than the measured ones.", "threshold_shift_of_all_cells_V": {"mean": -0.475, "standard_error": 0.069, "cells": 128, "mean_from_the_stack_with_no_layer": -0.21}, "r2SCAN": {"vacuum_step_hafnia_less_silica_eV": -1.276, "slab_gap_eV": 3.67, "highest_filled_state_shares": {"O": 0.9, "Si": 0.0, "Hf": 0.03, "Gd": 0.04, "Dy": 0.03}, "lowest_empty_state_shares": {"O": 0.13, "Si": 0.0, "Hf": 0.86, "Gd": 0.0, "Dy": 0.01}, "threshold_shift_V": 0.542, "largest_force_left_eV_per_angstrom": 0.238, "dopants": {"Dy": {"effective_coordination_number": 4.99, "oxygen_bond_angstrom": 2.265, "share_of_its_oxygens_on_Si": 0.27, "share_of_its_oxygens_on_Hf": 0.64}, "Gd": {"effective_coordination_number": 4.94, "oxygen_bond_angstrom": 2.26, "share_of_its_oxygens_on_Si": 0.33, "share_of_its_oxygens_on_Hf": 0.81}}, "Si_O_Si_bridges": 42, "oxygens_on_one_Si": 12, "O_O_bonds": 0}, "structure_from_the_learned_potentials": {"cell_angstrom": [10.5, 10.5, 29.0], "elements": "O O Si O O O O O O O Si O O O Si Si O O Si Si O O Si Si O O Si O Si Si O Si Si Si Si Si O Si Si O Si O Si O O O O O Si O O O O O O Si O O O O O O O Si O O Si O O O O O O Hf Hf Hf O O O Hf O O O O O Hf O O O Hf Hf Hf O O O Hf O O O O O Hf O O O O O O O Hf O O O O Hf O Hf O O Hf Hf O O O Hf O O O O O Hf O Hf Hf Hf Hf O Hf O O O Hf O Hf O O O O O Gd O Dy Gd O Dy Gd O O O O Gd O Gd Gd", "tags": "10100010110100101111011010000011100011111111101011110000100000100001011122112221211122111112122221211212212122121111121221112222222111121112222111111111111111111111", "positions_angstrom": [[8.402, 8.687, 10.062], [10.096, 2.97, 6.109], [0.888, 9.929, 11.306], [10.276, 7.886, 8.232], [8.275, 9.634, 7.588], [0.673, 5.413, 7.35], [8.376, 5.025, 10.381], [6.567, 9.819, 5.444], [1.138, 6.364, 9.805], [1.45, 0.841, 11.868], [7.968, 6.648, 6.458], [6.58, 6.788, 10.625], [10.433, 0.871, 7.653], [6.603, 4.826, 8.45], [7.146, 8.265, 10.987], [10.237, 1.318, 6.098], [7.159, 3.088, 13.222], [9.749, 2.468, 13.399], [8.43, 2.204, 12.56], [1.633, 5.108, 10.686], [8.426, 7.992, 5.602], [3.52, 2.352, 11.234], [5.252, 1.486, 16.762], [3.906, 7.888, 8.008], [4.186, 7.709, 12.2], [9.047, 0.356, 5.474], [1.273, 0.52, 8.484], [5.052, 3.951, 6.628], [8.095, 9.594, 5.976], [8.754, 8.41, 8.54], [7.414, 4.149, 15.62], [4.342, 8.92, 11.078], [3.134, 2.726, 9.71], [2.573, 0.771, 5.944], [4.541, 2.48, 7.079], [5.128, 10.182, 6.109], [1.816, 8.715, 11.763], [3.028, 1.142, 12.223], [8.661, 9.741, 12.924], [8.878, 9.502, 14.505], [6.804, 5.241, 10.034], [5.922, 9.266, 10.83], [6.355, 3.463, 14.589], [2.71, 4.291, 9.761], [2.283, 4.114, 15.722], [2.347, 10.496, 7.38], [7.889, 0.655, 12.682], [4.578, 6.407, 7.859], [9.417, 3.8, 10.152], [0.318, 4.162, 10.914], [5.724, 4.481, 10.934], [8.714, 2.559, 10.966], [7.896, 7.128, 8.027], [5.435, 1.147, 6.791], [3.135, 2.264, 6.283], [9.962, 4.317, 7.071], [7.704, 8.455, 12.513], [4.354, 2.448, 8.685], [2.32, 7.533, 7.769], [6.473, 6.124, 6.1], [8.878, 5.3, 6.348], [1.109, 0.936, 5.264], [3.905, 8.461, 9.555], [0.96, 6.769, 8.244], [9.624, 3.639, 8.518], [4.681, 8.892, 6.994], [5.628, 5.337, 7.251], [1.866, 1.862, 9.176], [3.78, 10.468, 5.185], [9.959, 9.745, 12.004], [5.142, 4.557, 14.373], [0.863, 10.008, 9.676], [5.965, 5.629, 21.805], [7.22, 2.127, 23.386], [2.103, 5.65, 19.818], [7.109, 1.937, 19.716], [8.688, 5.631, 21.991], [5.966, 2.127, 21.804], [5.928, 0.378, 23.761], [2.11, 7.606, 13.38], [5.926, 7.384, 23.76], [4.779, 7.141, 20.143], [4.706, 0.657, 20.127], [0.349, 6.914, 13.309], [0.673, 3.879, 23.752], [9.804, 7.379, 22.279], [0.142, 6.758, 16.076], [1.964, 8.963, 14.94], [8.838, 5.028, 17.548], [3.506, 2.17, 19.4], [8.999, 9.281, 19.264], [7.222, 9.126, 23.386], [1.972, 0.92, 19.553], [3.44, 2.13, 22.0], [5.968, 9.124, 21.802], [9.803, 3.879, 22.278], [0.674, 0.378, 23.753], [9.334, 7.481, 20.152], [8.69, 9.128, 21.992], [10.244, 4.098, 15.417], [8.45, 9.201, 17.328], [4.552, 7.382, 22.29], [5.247, 10.368, 16.466], [8.37, 7.377, 23.809], [3.115, 3.879, 23.812], [2.086, 7.51, 20.283], [5.927, 3.881, 23.761], [2.032, 3.532, 19.826], [8.367, 3.879, 23.804], [1.965, 9.128, 23.386], [0.394, 9.121, 18.274], [0.673, 7.379, 23.753], [0.428, 3.127, 17.769], [6.389, 1.896, 17.873], [7.089, 5.905, 16.848], [2.722, 5.731, 17.783], [0.31, 2.242, 19.567], [0.716, 5.623, 21.796], [7.216, 6.59, 18.822], [1.966, 5.627, 23.385], [7.222, 5.629, 23.386], [3.461, 6.745, 14.934], [8.843, 1.962, 18.817], [9.842, 3.878, 20.29], [9.803, 0.38, 22.28], [3.438, 9.132, 22.0], [3.114, 0.38, 23.815], [3.438, 5.631, 21.999], [0.713, 2.127, 21.798], [8.369, 0.378, 23.808], [4.554, 0.38, 22.291], [10.45, 1.042, 15.928], [8.946, 5.523, 19.507], [1.701, 9.347, 19.7], [5.714, 5.413, 19.604], [4.554, 3.881, 22.289], [3.324, 9.178, 18.46], [3.831, 5.183, 16.089], [7.295, 10.332, 19.672], [0.715, 9.124, 21.798], [8.686, 2.128, 21.992], [1.967, 2.128, 23.384], [3.112, 7.379, 23.813], [0.75, 5.061, 16.951], [2.998, 1.623, 13.737], [3.877, 2.039, 17.429], [10.087, 0.23, 20.192], [4.552, 3.844, 20.142], [5.617, 7.664, 16.796], [3.656, 8.65, 16.393], [2.419, 5.551, 12.052], [5.376, 9.134, 19.41], [7.064, 9.009, 15.767], [3.864, 10.334, 11.73], [1.078, 2.362, 14.598], [10.5, 9.307, 16.046], [0.401, 5.76, 18.887], [7.716, 6.949, 15.294], [5.387, 4.978, 17.521], [5.727, 2.166, 15.354], [4.584, 5.52, 12.337], [7.267, 4.089, 19.817], [9.462, 5.893, 14.451], [9.05, 2.668, 16.704]]}, "structure_after_r2SCAN": {"cell_angstrom": [10.5, 10.5, 29.0], "elements": "O O Si O O O O O O O Si O O O Si Si O O Si Si O O Si Si O O Si O Si Si O Si Si Si Si Si O Si Si O Si O Si O O O O O Si O O O O O O Si O O O O O O O Si O O Si O O O O O O Hf Hf Hf O O O Hf O O O O O Hf O O O Hf Hf Hf O O O Hf O O O O O Hf O O O O O O O Hf O O O O Hf O Hf O O Hf Hf O O O Hf O O O O O Hf O Hf Hf Hf Hf O Hf O O O Hf O Hf O O O O O Gd O Dy Gd O Dy Gd O O O O Gd O Gd Gd", "tags": "10100010110100101111011010000011100011111111101011110000100000100001011122112221211122111112122221211212212122121111121221112222222111121112222111111111111111111111", "positions_angstrom": [[8.42, 8.584, 10.075], [10.096, 2.97, 6.109], [1.043, 9.83, 11.277], [10.276, 7.886, 8.232], [8.275, 9.634, 7.588], [0.673, 5.413, 7.35], [8.345, 4.793, 10.461], [6.567, 9.819, 5.444], [1.109, 6.338, 9.8], [1.593, 0.713, 11.968], [7.968, 6.648, 6.458], [6.61, 6.591, 10.68], [10.433, 0.871, 7.653], [6.603, 4.826, 8.45], [7.171, 8.083, 10.972], [10.237, 1.318, 6.098], [7.206, 2.777, 12.818], [9.655, 1.88, 13.405], [8.479, 1.841, 12.33], [1.635, 5.07, 10.631], [8.426, 7.992, 5.602], [3.502, 2.358, 11.215], [5.5, 1.038, 16.363], [3.906, 7.888, 8.008], [4.277, 7.64, 12.165], [9.047, 0.356, 5.474], [1.273, 0.52, 8.484], [5.052, 3.951, 6.628], [8.095, 9.594, 5.976], [8.754, 8.41, 8.54], [7.607, 3.732, 15.218], [4.375, 8.838, 11.036], [3.128, 2.715, 9.687], [2.573, 0.771, 5.944], [4.541, 2.48, 7.079], [5.128, 10.182, 6.109], [2.063, 8.643, 11.598], [3.218, 1.062, 12.169], [8.755, 9.552, 12.739], [8.951, 9.48, 14.327], [6.796, 5.063, 10.046], [5.972, 9.086, 10.766], [6.498, 3.058, 14.244], [2.679, 4.27, 9.674], [2.502, 3.72, 15.381], [2.347, 10.496, 7.38], [7.87, 0.322, 12.243], [4.578, 6.407, 7.859], [9.47, 3.673, 10.138], [0.328, 4.128, 10.945], [5.679, 4.28, 10.856], [8.954, 2.302, 10.822], [7.896, 7.128, 8.027], [5.435, 1.147, 6.791], [3.135, 2.264, 6.283], [9.962, 4.317, 7.071], [7.782, 8.227, 12.481], [4.354, 2.448, 8.685], [2.32, 7.533, 7.769], [6.473, 6.124, 6.1], [8.878, 5.3, 6.348], [1.109, 0.936, 5.264], [3.907, 8.435, 9.529], [0.96, 6.769, 8.244], [9.624, 3.639, 8.518], [4.681, 8.892, 6.994], [5.628, 5.337, 7.251], [1.848, 1.86, 9.182], [3.78, 10.468, 5.185], [10.128, 9.538, 11.941], [5.294, 4.164, 14.15], [0.922, 9.997, 9.668], [6.239, 5.145, 21.323], [7.494, 1.643, 22.904], [2.302, 5.2, 19.402], [7.392, 1.461, 19.267], [8.962, 5.147, 21.51], [6.24, 1.643, 21.322], [6.202, -0.106, 23.279], [2.202, 7.369, 13.136], [6.2, 6.9, 23.279], [5.049, 6.668, 19.699], [4.964, 0.169, 19.676], [0.346, 6.96, 12.987], [0.947, 3.395, 23.271], [10.079, 6.895, 21.798], [0.4, 6.328, 15.641], [2.166, 8.646, 14.678], [9.074, 4.591, 17.09], [3.751, 1.697, 19.004], [9.24, 8.792, 18.863], [7.496, 8.642, 22.904], [2.212, 0.459, 19.065], [3.715, 1.646, 21.519], [6.243, 8.64, 21.321], [10.077, 3.395, 21.796], [0.948, -0.106, 23.272], [9.568, 6.986, 19.717], [8.964, 8.644, 21.511], [10.498, 3.721, 14.961], [8.598, 8.663, 16.98], [4.826, 6.898, 21.809], [5.448, 9.911, 16.125], [8.644, 6.893, 23.328], [3.389, 3.395, 23.331], [2.349, 7.049, 19.867], [6.201, 3.397, 23.28], [2.297, 3.076, 19.344], [8.642, 3.395, 23.323], [2.239, 8.644, 22.904], [0.616, 8.614, 17.889], [0.947, 6.895, 23.272], [0.618, 2.719, 17.306], [6.699, 1.417, 17.411], [7.309, 5.448, 16.435], [2.936, 5.374, 17.41], [0.562, 1.783, 19.058], [0.99, 5.139, 21.315], [7.454, 6.105, 18.4], [2.24, 5.143, 22.903], [7.496, 5.145, 22.904], [3.611, 6.32, 14.535], [9.108, 1.478, 18.365], [10.105, 3.395, 19.824], [10.078, -0.104, 21.798], [3.712, 8.648, 21.519], [3.388, -0.104, 23.334], [3.713, 5.147, 21.517], [0.987, 1.643, 21.317], [8.644, -0.106, 23.326], [4.828, -0.104, 21.81], [10.808, 0.595, 15.688], [9.182, 5.034, 19.05], [1.936, 8.888, 19.29], [5.969, 4.932, 19.165], [4.829, 3.398, 21.807], [3.583, 8.727, 18.141], [4.013, 4.804, 15.784], [7.571, 9.889, 19.28], [0.989, 8.64, 21.317], [8.96, 1.644, 21.51], [2.241, 1.645, 22.903], [3.387, 6.895, 23.332], [0.958, 4.636, 16.531], [3.319, 1.43, 13.696], [4.154, 1.619, 17.05], [10.35, -0.249, 19.74], [4.834, 3.348, 19.699], [5.79, 7.132, 16.408], [3.841, 8.223, 16.07], [2.462, 5.47, 11.975], [5.665, 8.648, 18.966], [7.2, 8.559, 15.352], [4.035, 10.33, 11.556], [1.259, 1.933, 14.326], [10.669, 8.874, 15.69], [0.616, 5.302, 18.461], [7.931, 6.513, 14.892], [5.62, 4.506, 17.126], [5.988, 1.684, 14.943], [4.679, 5.422, 12.33], [7.529, 3.612, 19.362], [9.679, 5.52, 13.989], [9.216, 2.205, 16.206]]}, "notes_on_the_results": {"known_limit": "Where our DFT code holds a lanthanide's 4f shell in the core, it uses pslibrary's PAW files with an added f projector. That projector was set by agreement with VASP, so a repeat in VASP isn't wholly independent. "}, "run_times": ["melt and quench of 2 cells with the learned potential PET-MAD, 64 runs (164 atoms): 1,963 to 4,196 s each on 4 vCPUs (AMD EPYC, Intel Xeon).", "r²SCAN relaxation in VASP, 128 runs (164 atoms): 984 to 3,728 s each on 16 vCPUs (AMD EPYC, Intel Xeon).", "HSE06 single point in VASP, 4 runs (164 atoms): 1,331 to 1,927 s each on 16 vCPUs (AMD EPYC, Intel Xeon)."]}